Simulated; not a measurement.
{"formula": "V4Rh5Cu", "space_group": "P4/mmm", "property": "Bader charges", "method": {"name": "r²SCAN, with Bader's analysis of the density", "program": "our DFT code", "known_error": "In our tests on over 100 crystals, our DFT code's and VASP's mean charges of an element differed by 0.01 e in the median, and by about 0.3 e at most, in perchlorates, where our DFT code's match a calculation with all the electrons."}, "notes": ["Sites are numbered by element in the order of the structure's list, and are given only where an element's atoms differ by 0.05 e or more.", "A Bader charge is not an oxidation state: in a salt it's usually smaller, and in an alloy it also counts how the atoms share the space.", "Our own script averages the atoms' charges, and gives any maximum of the density on a bond between two like atoms of a non-metal or metalloid to those atoms.", "Electrons between the atoms, as in an electride, count as an atom's unless the density has a maximum there.", "The remaining notes are on the crystal's structure and ground state.", "r²SCAN can give a metal moments that are too large, or that the real one lacks, and can choose the wrong order."], "caution": "The crystal's structure or ground state is in some doubt; see the notes after the results.", "structure": {"cell": {"a": 2.753, "c": 17.665}, "sites": [["V", "2g", 0, 0, 0.1016], ["V", "2g", 0, 0, 0.3055], ["Rh", "1c", 0.5, 0.5, 0], ["Rh", "2h", 0.5, 0.5, 0.2027], ["Rh", "2h", 0.5, 0.5, 0.3994], ["Cu", "1b", 0, 0, 0.5]], "relaxed_in": "r²SCAN", "starting_structure": "a calculated one from the Alexandria database"}, "values": {"mean_charges_e": {"V": 1.09, "Rh": -0.9, "Cu": 0.14}, "charges_of_unlike_sites_e": {"Rh1": -1.08, "Rh2": -1.05, "Rh3": -0.67}, "mean_basin_volumes_Å3": {"V": 9.7, "Rh": 16.8, "Cu": 11.2}}, "ground_state": {"method": "r²SCAN", "program": "our DFT code", "energy_above_hull_meV_per_atom": 58, "magnetic_order": "antiferromagnetic", "kind_of_order_is_decided_in_this_method": false}, "notes_on_the_results": {"notes": ["The remaining notes are on the crystal's structure and ground state.", "The magnetic order is undecided, since the lowest states are too close to rank with confidence.", "In its magnetic order, a distortion shifts atoms by up to 0.02 Å, which is averaged out in the structure that is given."]}, "run_times": {"this_property": ["Our DFT code, r²SCAN single point with Bader charges (40 atoms, 200 k-points, spin-polarised): 3.7 min on 16 vCPUs (AMD EPYC)."]}}